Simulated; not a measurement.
{"formula": "La2YCoSn", "space_group": "P4/mmm", "property": "optical response and colour of a metal", "method": {"name": "r²SCAN", "program": "dft", "known_error": "In our tests on 21 metals, its reflectance near 633 nm missed the measured one by 4 percentage points in the median, but by 19 to 28 in copper, TiN and AuAl₂, and in an earlier test by 38 in VN."}, "notes": ["The spectrum is that of independent particles, without local fields or spin–orbit coupling. The free electrons' damping isn't calculated, but taken as 0.1 eV. The transitions between bands are smeared by 0.1 eV, and their lifetimes, which would smooth peaks and dips, are left out.", "A reflectance is a flat surface's at normal incidence, and the colour is that of its mirror reflection in daylight. They and ε are means over polarisations. The film is free-standing and has that mean ε, and the sunlight is AM1.5G. The sphere is far smaller than the wavelength, and a value for a range is a mean over photon energy. The dip is the lowest clear local minimum from 390 to 750 nm, and its place is only rough.", "r²SCAN misplaces the f levels of La, so the transitions from or to them are unreliable.", "The lowest plasmon is taken as the first energy at which ε₁ rises through zero with an ε₂ under 2, or under 5 if that zero is sharp. The strongest peak of energy loss can lie far higher. Over 8 eV ε₁ often grazes zero, so the plasmon can be many eV wide, and another zero could have counted. Its energy hasn't been tested against measurement.", "The remaining notes are on the crystal's structure and ground state.", "r²SCAN puts the magnetic metals Cr, Fe and Co too low in energy beside many of their compounds, so one that has been made can seem unstable, most of all where that element is among its competing phases."], "structure": {"cell": {"a": 5.077, "c": 5.486}, "sites": [["La", "2e", 0, 0.5, 0.5], ["Y", "1a", 0, 0, 0], ["Co", "1b", 0, 0, 0.5], ["Sn", "1c", 0.5, 0.5, 0]], "relaxed_in": "r²SCAN", "starting_structure": "a calculated one from the Alexandria database"}, "values": {"unscreened_plasma_energy_of_free_electrons_eV": 3.78, "least_unscreened_plasma_energy_over_polarisations_eV": 3.44, "polarisation_of_plasmon_and_onset": "across c", "lowest_plasmon_eV": 12.12, "interband_onset_eV": null, "reflectance_percent": {"450 nm": 46, "550 nm": 47, "633 nm": 48, "650 nm": 48}, "permittivity_at_633_nm": {"ε1": 2.7, "ε2": 17}, "dip_in_reflectance": {"wavelength_nm": 450, "reflectance_percent": 46}, "interband_ε2": {"0.5 eV": 20, "0.75 eV": 25, "1 eV": 31, "1.25 eV": 25, "1.5 eV": 23, "2 eV": 16, "3 eV": 18, "5 eV": 6.9}, "colour_CIELAB": {"L*": 74, "a*": 1, "b*": 1, "C*": 1}, "sunlight_absorbed_by_an_opaque_piece_percent": 48, "daylight_through_a_10_nm_film_percent": 28, "width_of_hyperbolic_range_eV": 0.0, "absorption_of_a_small_sphere_in_water_um2_per_um3": {"400 to 700 nm": 14, "700 to 1350 nm": 5.3}, "mean_interband_ε2_from_800_to_2500_nm": 26}, "ground_state": {"method": "r²SCAN", "program": "dft", "energy_above_hull_meV_per_atom": 58, "magnetic_order": "none"}, "notes_on_the_results": {"notes": ["The free electrons' plasma energy is 3.78 eV (3.9 across c and 3.4 along c). The plasmon is given for light polarised across c, where the crystal conducts best. That polarisation's ε₁ first rises through zero at 0.62 eV, but with an ε₂ of 38 that is too damped to count as a plasmon. The lowest zero that is sharp, or has little loss, is the plasmon at 12.12 eV.", "Up to 8 eV, the mean ε₂ of the transitions between bands has local peaks of 31 at 1.0 eV and 2.2 at 7.3 eV. For light polarised across c, the ε₂ of the transitions between bands is already over 1 at 0.3 eV, the lowest energy that is looked at, so no onset is given. A clear window, in which it stays under 1 just above the plasmon, is looked for only where the plasmon lies under 5 eV.", "At 633 nm, depending on the polarisation, it reflects 49% across c and 46% along c, a contrast of 3 points.", "The absorption of a small sphere of it in water has no strong, clear peak between 0.5 and 5 eV, but rises to 74 μm² per μm³ by 5 eV. The sphere's plasmon needs ε₁ near −3.5 and a small ε₂.", "From 1.02 eV to 1.41 eV, ε₁ is negative for one polarisation and positive for another, and that is the widest of several such stretches. But to count as hyperbolic it has to be larger in size than ε₂ in both, and no such range is 0.05 eV wide. Within that stretch it comes nearest at 1.16 eV, where ε is −3.7 + 32i across c and 16 + 19i along c."]}, "run_times": {"this_property": ["r²SCAN single point with independent-particle optics (5 atoms, 400 k-points, 100-point k-mesh for the optics, 106 bands, k·p interpolation between the k-points): 48 s on 4 vCPUs (AMD EPYC)."]}}